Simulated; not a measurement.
{"formula": "Bi12SiO20", "space_group": "I23", "property": "the elastic constants, and the bulk, shear and Young's moduli", "method": {"name": "small strains, starting from the crystal as relaxed in revPBE+D3", "program": "our DFT code", "run_in": "revPBE+D3", "as_run": ["Our DFT code strained the relaxed crystal, in revPBE+D3."], "in_general": "The cell is strained slightly along each independent direction, its atoms are relaxed, and the elastic constants are read from the stresses, in the ground state's own method and magnetic order. The moduli are Hill's means for a dense polycrystal at 0 K. They say how a perfect crystal gives at first, and nothing of when it yields or breaks. Our DFT code, VASP or ABINIT gives the forces and stresses, and our own scripts fit the constants to them. Outside our DFT code they also relax the atoms, and they correct VASP's stress for its cutoff."}, "notes": ["Our DFT code strained the relaxed crystal, in revPBE+D3."], "values": {"bulk_modulus_in_GPa": 63, "shear_modulus_in_GPa": 35, "Young's_modulus_in_GPa": 88}, "structure": {"cell": {"a": 10.103}, "sites": [["Bi", "24f", 0.0139, 0.1744, 0.3183], ["Si", "2a", 0, 0, 0], ["O", "8c", 0.1974, 0.1974, 0.1974], ["O", "8c", 0.405, 0.405, 0.405], ["O", "24f", 0.0138, 0.3669, 0.7573]], "relaxed_in": "revPBE+D3", "starting_structure": "a measured one from the Crystallography Open Database"}, "notes_on_the_results": {"notes": ["Elastic constants in GPa (atoms relaxed under strains of about 1%): C₁₁ = 130, C₁₂ = 29.2, C₄₄ = 27.3.", "A polycrystal, by Hill's mean: bulk modulus 62.7 GPa, shear modulus 34.9 GPa, Young's modulus 88.4 GPa, Poisson's ratio 0.27."]}, "run_times": {"this_calculation": ["Our DFT code, revPBE+D3 relaxation in a fixed cell for the elastic constants, 2 runs (33 atoms, 32 k-points): 41 s (7 steps) and 57 s (8 steps) on 16 vCPUs (AMD EPYC).", "Our DFT code, revPBE+D3 relaxation in a fixed cell for the elastic constants (33 atoms, 32 k-points, 1 step): 25 s on 4 vCPUs (Intel Xeon).", "Together these used 28 vCPU-minutes."]}}